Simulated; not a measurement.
{"formula": "NaPd6InO8", "space_group": "Pm-3", "property": "orbital make-up of the electronic states", "method": {"name": "r²SCAN, with Löwdin's projections of the states", "program": "our DFT code", "known_error": "In our tests on 61 crystals, our DFT code and VASP agreed within 0.05 eV on a centre and 1 point on a share nine times in ten, but another choice of orbitals often changes a share by 10 to 60% of itself, and typically moves a centre by 0.1 eV, or by 0.3 for an early metal's d and 0.7 for a metal's p."}, "notes": ["Our DFT code projects the states on free atoms' orbitals, made orthogonal by Löwdin's method, and our own script averages over energy, so counts and shares are approximate.", "A shell's centre is the mean energy of the middle 80% of its filled states, over all its element's atoms, and its marks are the means around their 10% and 90% points. Its count includes its share of the bonds, so a formally empty shell has one too.", "What a shell has below the lowest energy that is counted, as in the 2s bands of N, O and F, is left out, so its count can be short.", "Energies are from the Fermi level, and states are counted down to −12 eV, or −17 for In 5s. A shell may have gaps between its marks, so its centre is a mean and needn't be a level. Weight in a distant band can pull a mark far out, and the centre too.", "Densities of states are of both spins, and are converged to about 5%, except beside narrow peaks and in dips. Those at the Fermi level are averaged over about 0.1 eV, so beside a steep edge they take in its tail.", "The rest of the states lies in shells that aren't named, such as most elements' outer s, or in no orbital, as between the atoms. Most metals' empty p shells aren't projected on, so their neighbours' counts and shares take in part of that weight.", "These states are calculated without spin–orbit coupling, which would split In 5p."], "caution": "The crystal's structure or ground state is in some doubt; see the notes after the results.", "values": {"filled_shells": {"Pd 4d": {"electrons_per_atom": 8.6, "centre_eV": -3.09, "lower_mark_eV": -6.7, "upper_mark_eV": -1.3}, "In 5s": {"electrons_per_atom": 0.7, "centre_eV": -5.82, "lower_mark_eV": -8.2, "upper_mark_eV": -1.7}, "In 5p": {"electrons_per_atom": 0.7, "centre_eV": -5.32, "lower_mark_eV": -7.4, "upper_mark_eV": -1.6}, "O 2p": {"electrons_per_atom": 4.9, "centre_eV": -5.12, "lower_mark_eV": -7.3, "upper_mark_eV": -1.8}}, "states_at_the_fermi_level_per_eV_per_atom": 0.15, "mean_states_per_eV_per_atom_in_ranges_from_the_fermi_level": {"−1.5 to 0 eV": 0.41, "−0.3 to 0 eV": 0.21, "0 to 0.3 eV": 0.1, "0 to 1.5 eV": 0.26}, "shares_at_the_fermi_level_percent": {"Pd 4d": 74, "O 2p": 19, "the rest": 7}, "states_at_the_fermi_level_per_eV_per_atom_of_its_element": {"Pd 4d": 0.31, "In 5s": 0.0, "In 5p": 0.0, "O 2p": 0.057}}, "structure": {"cell": {"a": 5.739}, "sites": [["Na", "1a", 0, 0, 0], ["Pd", "6f", 0.249, 0, 0.5], ["In", "1b", 0.5, 0.5, 0.5], ["O", "8i", 0.2635, 0.2635, 0.2635]], "relaxed_in": "r²SCAN", "starting_structure": "a calculated one, made by putting other elements into a structure from the Materials Project or the Crystallography Open Database and relaxing it with the learned potential PET-OMat"}, "ground_state": {"method": "r²SCAN", "program": "our DFT code", "energy_above_hull_meV_per_atom": 17, "magnetic_order": "none"}, "notes_on_the_results": {"notes": ["Within 1.5 eV of the Fermi level the density of states, per eV and atom and averaged over about 0.1 eV, is highest (1.89) at the lower end of that range. Within 1.5 eV of the Fermi level it is lowest (0.088) at +0.20 eV.", "The remaining notes are on the crystal's structure and ground state.", "The ground state's bands, in r²SCAN, touch or overlap only slightly, and that functional can close a real gap."]}, "run_times": {"this_property": ["Our DFT code, r²SCAN single point with density of states (16 atoms, 6×6×6 k-mesh, 12×12×12 k-mesh for the density of states): 23 s on 16 vCPUs (Intel Xeon)."]}}